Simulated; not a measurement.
{"formula": "YbPt4Hg", "space_group": "F-43m", "property": "magnetic ground state among collinear orders", "method": {"name": "r²SCAN", "program": "dft", "known_error": "On compounds of Ce, Yb and the actinides in our tests, it told rightly whether a magnet has a net moment or is an antiferromagnet in 29 of 41, and gave moments to 30 of 43 that have no magnetic order. Its competing phases and elements may have used any of our builds. Put on one zero, their energies agreed within 0.13 meV per atom in nine of ten, but about one magnetic run in fifty ended in another state."}, "notes": ["The moments are spins alone, and a site's is that within a sphere whose radius is about 0.4 of its atom's shortest bond.", "The values with spin–orbit coupling rest on a further run, with no atom moved and the spins started along c. All the others leave it out.", "r²SCAN binds trivalent Yb too weakly, by about 0.6 eV for each Yb atom beyond its usual error, and divalent YbCl₂ by 0.4, in our tests against measurement. It also puts Yb's filled 4f levels too high, which narrows the gap of a compound of divalent Yb or closes it."], "caution": "Some of these results are doubtful; see the notes after them.", "values": {"magnetic_order": "ferromagnetic", "kind_of_order_is_decided_in_this_method": true, "net_moment_μB_per_formula_unit": 0.39, "magnetisation_T": 0.042, "site_moments_μB": {"Yb": 0.42}, "spin_polarisation_at_fermi_level_percent": -63, "with_spin_orbit": {"sizes_of_spin_moments_μB": {"Yb": 0.24}, "net_spin_moment_μB_per_formula_unit": 0.28}, "without_it_on_the_same_k_points": {"sizes_of_spin_moments_μB": {"Yb": 0.43}, "net_spin_moment_μB_per_formula_unit": 0.5}, "list_of_orders": [{"order": "no moments", "energy_meV_per_magnetic_atom": -6.4}, {"order": "spins opposed in half of the Yb–Yb pairs at 5.35 Å", "energy_meV_per_magnetic_atom": -3.3}, {"order": "spins opposed in 2/3 of the Yb–Yb pairs at 5.35 Å", "energy_meV_per_magnetic_atom": -0.4}, {"order": "parallel spins", "energy_meV_per_magnetic_atom": 0}]}, "structure": {"cell": {"a": 7.566}, "sites": [["Yb", "4a", 0, 0, 0], ["Pt", "16e", 0.6247, 0.6247, 0.6247], ["Hg", "4c", 0.25, 0.25, 0.25]], "relaxed_in": "r²SCAN", "starting_structure": "a calculated one from the Open Quantum Materials Database"}, "ground_state": {"method": "r²SCAN", "program": "dft", "energy_above_hull_meV_per_atom": 0}, "notes_on_the_results": {"notes": ["By their coarse meshes of k-points, the list's energies can be several meV off.", "The polarisation is averaged over about 0.1 eV, and is negative since it favours the minority spin.", "DFT often gives a metal weak moments that the real one lacks, so this one's may not be real.", "This is the lowest state found from four collinear starts. The list's distances and energies, per Yb, are from rougher runs with fewer k-points, on the structure relaxed from parallel spins. With the full k-points, and relaxed only where that promised a gain, the best other state lies 39 meV per Yb higher.", "Spin–orbit coupling takes the ground state's density of states at the Fermi level from 1.10 to 1.59 per eV per atom. So large a change may come from a sharp peak, and is then unreliable."]}}